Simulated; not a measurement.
{"formula": "NaPu2F7", "space_group": "R-3m", "property": "magnetic ground state among collinear orders", "method": {"name": "r²SCAN", "program": "dft", "known_error": "On compounds of Ce, Yb and the actinides in our tests, it told rightly whether a magnet has a net moment or is an antiferromagnet in 29 of 41, and gave moments to 30 of 43 that have no magnetic order."}, "notes": ["The moments are spins alone, and a site's is that within a sphere whose radius is about 0.4 of its atom's shortest bond.", "The values with spin–orbit coupling rest on a further run, with no atom moved and the spins started along c. All the others leave it out. A small change in an actinide's spin doesn't show that the coupling matters little.", "A partly filled 5f shell has several states in r²SCAN, and a calculation can end in one that is up to 0.1 eV per atom above the lowest, with another gap and another ranking of the magnetic orders.", "The moments on plutonium are the spins alone, without the orbital moment, which opposes the spin and is usually as large or larger. The real moments on plutonium, and their order, may be quite different, or they may vanish. With five 5f electrons plutonium's real moment is about 1 μB at most, and with six it is zero, so a larger spin here doesn't mean a larger real moment.", "r²SCAN puts the filled 5f levels of plutonium too high and the empty ones too low, so the real gap may be much wider than r²SCAN's, as it was by 1.5 to 2 eV in our tests of three dioxides.", "With spin–orbit coupling a gap in r²SCAN is usually too narrow, so it needn't be nearer the real one than the gap without.", "The nearest spins form triangles, whose three spins can't all be opposed. So a non-collinear order, which this search leaves out, may be lower."], "caution": "Some of these results are doubtful; see the notes after them.", "structure": {"cell": {"a": 4.121, "c": 32.2}, "sites": [["Na", "3a", 0, 0, 0], ["Pu", "6c", 0, 0, 0.4288], ["F", "3b", 0, 0, 0.5], ["F", "6c", 0, 0, 0.0774], ["F", "6c", 0, 0, 0.2239], ["F", "6c", 0, 0, 0.3602]], "relaxed_in": "r²SCAN", "starting_structure": "a calculated one from the Alexandria database"}, "values": {"magnetic_order": "antiferromagnetic", "kind_of_order_is_decided_in_this_method": true, "net_moment_μB_per_formula_unit": 0.0, "site_moments_μB": {"Pu": [4.31, -4.31]}, "with_spin_orbit": {"sizes_of_spin_moments_μB": {"Pu": 4.15}}, "without_it_on_the_same_k_points": {"sizes_of_spin_moments_μB": {"Pu": 4.31}}, "list_of_orders": [{"order": "the ground state's order (spins opposed in 2/3 of the Pu–Pu pairs at 4.12 Å, all at 4.58 Å and 2/3 at 6.59 Å)", "energy_meV_per_magnetic_atom": -3.7}, {"order": "spins opposed in 2/3 of the Pu–Pu pairs at 4.12 Å, all at 4.58 Å and 1/3 at 6.59 Å", "energy_meV_per_magnetic_atom": -3.7}, {"order": "spins opposed in none of the Pu–Pu pairs at 4.12 Å, all at 4.58 Å and none at 6.59 Å", "energy_meV_per_magnetic_atom": -1.9}, {"order": "spins opposed in none of the Pu–Pu pairs at 4.12 Å, all at 4.58 Å and all at 6.59 Å", "energy_meV_per_magnetic_atom": -1.9}, {"order": "parallel spins", "energy_meV_per_magnetic_atom": 0}]}, "ground_state": {"method": "r²SCAN", "program": "dft", "energy_above_hull_meV_per_atom": 61}, "notes_on_the_results": {"notes": ["By their coarse meshes of k-points, the list's energies can be several meV off.", "Spins are opposed in 2/3 of the Pu–Pu pairs at 4.12 Å and in all at 4.58 Å. The pairs that F bridges at over 140° are Pu–F–Pu at 4.58 Å (180°), all opposed.", "This is the lowest state found from eight collinear starts. The list's distances and energies, per Pu, are from rougher runs with fewer k-points, on the structure relaxed from parallel spins. With the full k-points, and relaxed only where that promised a gain, this state lies 3.8 meV per Pu below parallel spins. Relaxing this order promised next to no gain, so its structure is the one to which the parallel start relaxed. The list leaves out further states, from −1.8 up."]}}